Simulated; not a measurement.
{"property": "core-level binding energies and their shifts (XPS)", "surface": "bare monoclinic HfO₂(001)", "species": "EtOH (ethanol), adsorbed whole. Its O is bonded to 2 Hf of the surface. It donates 1 hydrogen bond.", "structure_from": "r²SCAN+rVV10 in our DFT code relaxed it, after a search with a learned potential. It's the lowest structure found in which the adsorbate stays whole, but the search also met a lower product of a reaction. In that functional it lies at -1.87 eV from the clean slab and the free adsorbate.", "series": ["Core levels after adsorption of water and the alcohols, ROH, on bare monoclinic HfO₂(001), changing the group R", "Core levels after adsorption of ethyl compounds, EtX, on bare monoclinic HfO₂(001), changing the head group X", "Core levels after adsorption of EtOH on bare HfO₂, changing its form and face", "Core levels after adsorption of EtOH on monoclinic HfO₂(001), changing how the surface is ended"], "slab": "The slab was cut from the bulk crystal, with 4 trilayers, of which the lowest is held. Its back is bare and relaxed. Here its cell has 65 O, 32 Hf, 2 C and 6 H in all, on 1.06 nm², which makes 0.95 of the added species per nm². The clean face is metastable, as a rearranged form of a slab of 96 atoms lies about 0.4 eV lower in r²SCAN+rVV10.", "definition": "A binding energy is the energy that takes one electron out of that atom's core shell, with the other electrons relaxed and the nuclei held, as in the main line of an X-ray photoelectron spectrum (XPS). It counts from the clean face's vacuum level, with the substrate's own lines held where they are on the clean face, as spectra are aligned in practice. A measured spectrum counts from the sample's Fermi level, and so lies several eV lower, so it's the distances between the lines here, the substrate's included, that compare with one. A shift is this line less the other, so that a positive one is a higher binding energy. Its initial-state part is the change in the depth of the shell's Kohn–Sham level without a hole, and its final-state part is the rest, which is negative where the hole is better screened. Satellites, multiplets and vibrations are left out.", "method": "Plane-wave PAW DFT in VASP 6.6.1, in r²SCAN, HSE06 and PBEsol, all on that one structure, with a cutoff of 450 eV, real-space projectors, Gaussian smearing of 0.05 eV, the Γ point, and the Coulomb kernel cut off across the vacuum. The PAW files are O, Hf_sv_GW, C and H. Each energy is the difference of two self-consistent total energies, with and without the hole (ΔSCF). The hole is spherical and has no spin, and the rest of the core is frozen. The runs have no spin. The electron leaves the slab. Our own classical correction turns the thin slab, with a hole in every cell, into a thick solid with one hole. It treats the hole as a charge in a layered dielectric (after Komsa and Pasquarello, Phys. Rev. Lett. 110, 095505, 2013), whose permittivity is the slab's own answer to a field in r²SCAN. With a hole the bands' fillings are held, with few or no empty bands, so VASP's warnings of too few bands and of their order are expected. The energy is minimised until a step gains under 3 meV, or for at most 16 steps (twice, if those still gain over 30), in PBEsol from the ground state's orbitals, and then in each other functional from the last one's. That aims at the state which grows out of the ground state, though where the hole pulls an empty level down, electrons can drift into it. Charges are Bader's, from critic2, and count the hole's own. They're only a rough guide to a shift, since a hole makes its atom's basin swell, and the border between two atoms of one element moves easily. So a species' gain of Bader electrons overstates what the hole draws from the slab, most of all where its atom is bonded to the surface. A bond here is a distance within about 0.4 Å of the sum of two covalent radii.", "scale": "The calculation gives only differences, so each functional is made to match one measured line of each element, which no shift depends on: O 1s at 539.9 eV in H2O gas (as given by Ozaki et al., 2016); C 1s at 290.84 eV in CH4 gas (as given by Wang and Chong, 2025); Hf 4f7/2 at 14.2 eV from the Fermi level in hafnium (as given by the X-Ray Data Booklet), with HSE06 made to match r²SCAN on HfCl4 gas instead. ", "known_errors": "Our lab check was on OH, water and small molecules on oxides, half of them on TiO₂. r²SCAN missed 14 measured shifts between two lines of one element in one sample by 0.30 eV on average, or 11% of their mean size (HSE06 by 0.31 eV and PBEsol by 0.29 eV), and by 1.1 at most, and had the right sign in 14 of the 14 of 0.2 eV or more. It missed 4 distances between lines of unlike elements by 0.34 eV on average, or 0.16% (HSE06 by 0.26 eV and PBEsol by 0.53 eV), and by 0.5 at most. That met our own marks. It had no case like this one, with such a species on this sort of substrate, so these values' errors may be larger. A transition metal's own line in a compound is less sure: r²SCAN missed 6 measured shifts of Ti, Cr, Fe and Co between gases by 0.45 eV on average, or 18% (HSE06 by 0.30 eV). The scale of Hf is set in a metallic crystal, and carries over to other materials less well. On such scales r²SCAN's binding energies of gases were off from measurements by -0.1 to +0.1 eV for Sn, -1.2 to -0.3 eV for Ti, -1.1 to -0.3 eV for Cr, +0.3 to +0.4 eV for Fe and +0.2 to +0.9 eV for Co (at most 0.3%), and no other element was tested. A distance between such a line and another element's has that error too, and shifts between like compounds should be surer. On the molecules by which we chose the PAW files, r²SCAN's shifts differed on average from those of all-electron PySCF, whose whole core relaxes, by 0.03 eV for O (2%; 8 molecules; 0.05 eV in the final-state part alone), 0.05 eV for C (1%; 10 molecules; 0.03 eV in the final-state part alone) and 0.04 eV for Hf (2%; 3 molecules; 0.25 eV in the final-state part alone). In tests on a few insulators and semiconductors, a line moved by 0.03 eV on average and 0.16 at most with the holes twice as far apart, at the same coverage (21 holes, in PBEsol); by 0.03 eV on average and 0.10 at most with a thicker slab (9 holes, in PBEsol); by 0.01 eV on average and 0.08 at most with a finer k-mesh (15 holes, in PBEsol); by 0.03 eV on average and 0.13 at most with a cutoff of 600 eV and exact projectors (9 holes, in r²SCAN). Between our thin slabs of one compound, the distance of the substrate's own lines from each other varies by up to about 0.4 eV (0.7 in SrTiO₃). No shift of a surface species from a free molecule was checked against measurements, and such a one also has the error of the face's vacuum level. The lines are for this coverage, and include the field of the species in the other cells. In three PBEsol tests outside metals, a quarter of the coverage moved a line by 0.14 to 0.37 eV, or 14 to 27% of the species' change to the vacuum level. A line also depends on its structure: bonds 0.02 Å shorter moved one molecule's Hf 4f by 0.22 eV.", "substrate": {"about": "Its own lines are of a hole on one atom near the clean slab's middle, which is only 5 Å under its outermost atoms, moved by their initial-state shifts to the mean of that element's atoms there.", "binding_energy_eV": {"Hf 4f7/2": {"r²SCAN": 22.11, "HSE06": 22.1, "PBEsol": 21.76}, "O 1s": {"r²SCAN": 536.05, "HSE06": 536.04, "PBEsol": 536.18}}, "standard_deviation_of_those_atoms'_levels_in_r²SCAN_eV": {"Hf": 0.02, "O": 0.19}, "electronic_permittivity_in_the_slab's_middle_in_r²SCAN": 4.2, "change_of_the_vacuum_level_from_the_clean_face's_in_r²SCAN_eV": -0.9}, "lines": [{"line": "O 1s", "atom": "O1", "which_is": "O in EtOH, bonded to H and C, and to 2 Hf of the surface", "atoms_like_it_with_itself": 1, "bond_lengths_ang": {"H": [1.0], "C": [1.47], "surface Hf": [2.32, 2.46]}, "hydrogen_bonds": ["donated to O, 1.74 Å from the H"], "height_over_the_clean_face's_outermost_heavy_atom_ang": 0.7, "binding_energy_eV": {"r²SCAN": 539.36, "HSE06": 539.38, "PBEsol": 539.36}, "shifts": [{"from": "the substrate's own line", "eV": {"r²SCAN": 3.31, "HSE06": 3.34, "PBEsol": 3.18}, "initial-state_part_in_r²SCAN_eV": 2.23, "final-state_part_in_r²SCAN_eV": 1.08}, {"from": "free EtOH's O bonded to H and C", "eV": {"r²SCAN": 0.59, "HSE06": 0.62, "PBEsol": 0.53}, "initial-state_part_in_r²SCAN_eV": 2.84, "final-state_part_in_r²SCAN_eV": -2.25}], "in_r²SCAN": {"bader_charge_without_and_with_the_hole_e": [-1.29, -0.82], "species'_gain_of_bader_electrons_with_the_hole": 0.22, "correction_for_the_hole's_images_already_included_eV": 3.19}}, {"line": "C 1s", "atom": "C2", "which_is": "C in EtOH, bonded to 2 H, O and C", "atoms_like_it_with_itself": 1, "bond_lengths_ang": {"H": [1.09, 1.09], "O": [1.47], "C": [1.51]}, "height_over_the_clean_face's_outermost_heavy_atom_ang": 2.0, "binding_energy_eV": {"r²SCAN": 292.59, "HSE06": 292.68, "PBEsol": 292.51}, "shifts": [{"from": "free EtOH's C bonded to 2 H, O and C", "eV": {"r²SCAN": 0.25, "HSE06": 0.3, "PBEsol": 0.15}, "initial-state_part_in_r²SCAN_eV": 1.59, "final-state_part_in_r²SCAN_eV": -1.34}], "in_r²SCAN": {"bader_charge_without_and_with_the_hole_e": [0.44, -0.6], "species'_gain_of_bader_electrons_with_the_hole": 0.15, "correction_for_the_hole's_images_already_included_eV": 3.41}}, {"line": "C 1s", "atom": "C3", "which_is": "C in EtOH, bonded to 3 H and C", "atoms_like_it_with_itself": 1, "bond_lengths_ang": {"H": [1.09, 1.09, 1.09], "C": [1.51]}, "height_over_the_clean_face's_outermost_heavy_atom_ang": 2.7, "binding_energy_eV": {"r²SCAN": 290.99, "HSE06": 291.03, "PBEsol": 290.94}, "shifts": [{"from": "free EtOH's C bonded to 3 H and C", "eV": {"r²SCAN": 0.26, "HSE06": 0.28, "PBEsol": 0.17}, "initial-state_part_in_r²SCAN_eV": 1.4, "final-state_part_in_r²SCAN_eV": -1.14}], "in_r²SCAN": {"bader_charge_without_and_with_the_hole_e": [0.04, -1.11], "species'_gain_of_bader_electrons_with_the_hole": 0.11, "correction_for_the_hole's_images_already_included_eV": 3.55}}, {"line": "Hf 4f7/2", "atom": "Hf4", "which_is": "surface Hf bonded to 6 O, and to O of the species", "atoms_like_it_with_itself": 1, "bond_lengths_ang": {"O": [1.99, 2.01, 2.13, 2.15, 2.15, 2.64], "species O": [2.46]}, "height_over_the_clean_face's_outermost_heavy_atom_ang": -1.1, "binding_energy_eV": {"r²SCAN": 22.23, "HSE06": 22.23, "PBEsol": 21.87}, "shifts": [{"from": "the substrate's own line", "eV": {"r²SCAN": 0.12, "HSE06": 0.13, "PBEsol": 0.12}, "initial-state_part_in_r²SCAN_eV": 0.0, "final-state_part_in_r²SCAN_eV": 0.12}], "in_r²SCAN": {"bader_charge_without_and_with_the_hole_e": [2.61, 2.74], "correction_for_the_hole's_images_already_included_eV": 2.9}}, {"line": "Hf 4f7/2", "atom": "Hf5", "which_is": "surface Hf bonded to 5 O, and to O of the species", "atoms_like_it_with_itself": 1, "bond_lengths_ang": {"O": [1.99, 2.01, 2.07, 2.11, 2.3], "species O": [2.32]}, "height_over_the_clean_face's_outermost_heavy_atom_ang": -0.9, "binding_energy_eV": {"r²SCAN": 22.22, "HSE06": 22.23, "PBEsol": 21.87}, "shifts": [{"from": "the substrate's own line", "eV": {"r²SCAN": 0.11, "HSE06": 0.13, "PBEsol": 0.11}, "initial-state_part_in_r²SCAN_eV": -0.06, "final-state_part_in_r²SCAN_eV": 0.17}], "in_r²SCAN": {"bader_charge_without_and_with_the_hole_e": [2.61, 2.75], "correction_for_the_hole's_images_already_included_eV": 2.91}}], "agreement_of_the_functionals": {"shifts_whose_sign_they_agree_on": 6, "shifts_whose_sign_they_disagree_on": 0, "their_mean_span": "0.09 eV, or 12% of the shifts' mean size"}, "clean_face's_top_atoms'_binding_energies_in_r²SCAN_eV": ["O bonded to 2 Hf, 0.3 Å deep: 535.15", "Hf bonded to 5 O, 0.9 Å deep: 22.14", "Hf bonded to 6 O, 1.1 Å deep: 21.97", "O bonded to 3 Hf, 1.7 Å deep: 536.33", "O bonded to 4 Hf, 2.0 Å deep: 536.36", "O bonded to 4 Hf, 2.6 Å deep: 536.13"], "structure": {"about": "In Å, with z along the outward normal. The atoms with lines are numbered, and the rest of the species and the slab's nearest atoms follow.", "cell_ang": [[10.179, 0.0, 0.0], [0.0, 10.368, 0.0], [0.0, 0.0, 24.0]], "atoms": ["O1 0.00 0.00 0.00", "C2 -0.56 0.44 1.29", "C3 -1.28 -0.69 1.97", "Hf4 -1.37 -1.06 -1.75", "Hf5 1.02 1.41 -1.53", "H -0.62 -1.55 2.15", "H -2.14 -1.02 1.38", "H -1.64 -0.34 2.94", "H -1.22 1.26 1.03", "H 0.28 0.81 1.88", "H 0.35 -0.94 0.07", "O -0.14 -2.44 -0.66", "O 2.27 2.75 -2.30", "O -2.66 0.22 -0.94", "O -2.76 -2.40 -2.31", "O -0.20 2.76 -0.68", "O 0.24 -0.08 -2.74", "O 2.66 0.19 -0.99", "O -2.11 -0.34 -3.63", "O -0.10 2.44 -3.26", "O -0.06 -2.76 -3.28", "Hf 1.04 -3.73 -1.60", "Hf -3.67 -1.57 -4.15", "Hf 1.38 3.58 -4.13", "O 2.99 -0.41 -3.70", "Hf -0.87 0.99 -4.51", "O 2.31 -2.46 -2.36", "Hf -1.34 4.00 -1.79"]}, "run_times": ["the ground state of a slab in VASP, in PBEsol and then r²SCAN and then HSE06, with its answer to a field (105 atoms): 2,241 s on 16 vCPUs (AMD EPYC).", "a core hole of a slab in VASP, in PBEsol and then r²SCAN and then HSE06, 5 runs (105 atoms): 1,129 to 1,872 s each on 16 vCPUs (AMD EPYC)."]}